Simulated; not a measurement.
{"formula": "LiCu3Ru2O6", "space_group": "C2/m", "property": "magnetic ground state among collinear orders", "method": {"name": "r²SCAN", "program": "dft", "known_error": "On insulators without a U in our tests, it told rightly whether a magnet has a net moment or is an antiferromagnet in 124 of 135, missed measured ordered moments by 0.4 μB on average, and gave an order to 9 of 22 that really have none. Its competing phases and elements may have used any of our builds. Put on one zero, their energies agreed within 0.13 meV per atom in nine of ten, but about one magnetic run in fifty ended in another state."}, "notes": ["The moments are spins alone, and a site's is that within a sphere whose radius is about 0.4 of its atom's shortest bond. That holds only a third to three quarters of a 4d or 5d ion's spin.", "A label such as O1 counts that element's sites, in the structure's order.", "r²SCAN binds monovalent Cu in oxides too weakly against divalent Cu and the metal, by about 0.1 eV for each Cu atom in our test against measurement. So it makes Cu₂O unstable against CuO and Cu, though the real one is stable."], "caution": "Some of these results are doubtful; see the notes after them.", "structure": {"cell": {"a": 5.132, "b": 8.878, "c": 6.078, "beta": 106.62}, "sites": [["Li", "2a", 0, 0, 0], ["Cu", "2d", 0, 0.5, 0.5], ["Cu", "4h", 0, 0.1745, 0.5], ["Ru", "4g", 0, 0.3336, 0], ["O", "4i", 0.4084, 0, 0.1874], ["O", "8j", 0.1094, 0.1725, 0.813]], "relaxed_in": "r²SCAN", "starting_structure": "a calculated one, made by putting other elements into a structure from the Materials Project or the Crystallography Open Database and relaxing it with the learned potential PET-OMat"}, "values": {"magnetic_order": "antiferromagnetic", "kind_of_order_is_decided_in_this_method": true, "net_moment_μB_per_formula_unit": 0.0, "site_moments_μB": {"Ru": [1.13, -1.13], "O1": [0.11, -0.11], "O2": [0.11, -0.11]}, "list_of_orders": [{"order": "the ground state's order (spins opposed in none of the Ru–Ru pairs at 2.94 Å, none at 3.04 Å and all at 6.04 Å)", "energy_meV_per_magnetic_atom": -3.9}, {"order": "parallel spins", "energy_meV_per_magnetic_atom": 0}, {"order": "spins opposed in none of the Ru–Ru pairs at 2.94 Å, all at 3.04 Å and all at 6.04 Å", "energy_meV_per_magnetic_atom": 1.0}, {"order": "spins opposed in none of the Ru–Ru pairs at 2.94 Å, all at 3.04 Å and none at 6.04 Å", "energy_meV_per_magnetic_atom": 5.6}, {"order": "spins opposed in all of the Ru–Ru pairs at 2.94 Å, none at 3.04 Å and all at 6.04 Å", "energy_meV_per_magnetic_atom": 78}]}, "ground_state": {"method": "r²SCAN", "program": "dft", "energy_above_hull_meV_per_atom": 15}, "notes_on_the_results": {"notes": ["By their coarse meshes of k-points, the list's energies can be several meV off.", "Spins are parallel out to 5.92 Å, and opposed in all of the Ru–Ru pairs at 6.07 Å and in all at 6.74 Å. The spins form alternating (001) layers, 5.8 Å apart.", "This is the lowest state found from 25 collinear starts. The list's distances and energies, per Ru, are from rougher runs with fewer k-points, on one structure close to the final one. With the two compared states relaxed and with the full k-points, this state lies 3.3 meV per Ru below parallel spins. The list leaves out further states, from +78 up. In the list, the state at 0 is a metal.", "Without a U, the gap in r²SCAN of a compound with moments on an open d shell can be several times too narrow.", "The ground state leaves out spin–orbit coupling, which is strong on Ru, and can change or remove the moments, and with them the order and any gap."]}}